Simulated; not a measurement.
{"formula": "Sr2LaBiO6", "space_group": "P2_1/c", "property": "elastic stiffness", "method": {"name": "r²SCAN, from the stresses under strains of about 1% with the atoms relaxed, at 0 K", "program": "dft", "known_error": "In our tests of r²SCAN on semiconductors and insulators without moments, the bulk modulus was typically 6% from the measured one (167 crystals), and the shear modulus 4%, mostly too high (57)."}, "notes": ["The constants are the independent ones, in Voigt's notation, with x along a and y in the plane of a and b.", "The first three moduli are a polycrystal's, as Hill's means of Reuss's and Voigt's bounds, and they give the sound speeds and the Debye temperature. The hydrostatic bulk modulus is a single crystal's, in the limit of zero pressure. The minimum conductivity is Cahill's estimate of what vibrations alone would carry in the same solid fully disordered, at high temperature, and isn't the crystal's.", "An elastically stable crystal can still have unstable vibrations.", "The values leave out spin–orbit coupling.", "The remaining notes are on the crystal's structure and ground state.", "The gap in r²SCAN is typically 20 to 30% too narrow, by our tests."], "caution": "The crystal's structure or ground state is in some doubt; see the notes after the results.", "values": {"bulk_modulus_GPa": 117, "shear_modulus_GPa": 53.5, "young_modulus_GPa": 139, "poisson_ratio": 0.3, "elastically_stable": true, "elastic_constants_GPa": {"C11": 179, "C12": 99.3, "C13": 72.2, "C22": 202, "C23": 69.5, "C33": 196, "C44": 54.4, "C55": 44.6, "C66": 63.5, "C15": -0.9, "C25": 10.8, "C35": -10.8, "C46": 6.0}, "density_g_per_cm3": 6.47, "hydrostatic_bulk_modulus_GPa": 117, "bulk_modulus_bounds_GPa": [117, 118], "shear_modulus_bounds_GPa": [52.1, 54.9], "universal_anisotropy_index": 0.27, "bulk_over_shear_modulus": 2.19, "young_moduli_along_x_y_z_GPa": [122, 137, 157], "linear_compressibilities_along_x_y_z_per_TPa": [2.98, 2.38, 3.18], "longitudinal_sound_speed_km_per_s": 5.4, "transverse_sound_speed_km_per_s": 2.88, "mean_sound_speed_km_per_s": 3.21, "debye_temperature_K": 380, "minimum_lattice_thermal_conductivity_W_per_m_K": 0.98}, "structure": {"cell": {"a": 5.986, "b": 6.184, "c": 10.441, "beta": 124.68}, "sites": [["Sr", "4e", 0.2628, 0.0493, 0.7484], ["La", "2a", 0, 0, 0], ["Bi", "2d", 0.5, 0, 0.5], ["O", "4e", 0.1603, 0.0468, 0.2675], ["O", "4e", 0.2681, 0.6883, 0.0521], ["O", "4e", 0.3797, 0.2186, 0.0624]], "relaxed_in": "r²SCAN", "starting_structure": "a calculated one from the Materials Project"}, "ground_state": {"method": "r²SCAN", "program": "dft", "energy_above_hull_meV_per_atom": 0, "magnetic_order": "none"}, "notes_on_the_results": {"notes": ["The remaining notes are on the crystal's structure and ground state.", "Learned potentials relaxed some other structures of this formula and put them higher, and DFT didn't calculate them, so one may still be lower."]}, "run_times": {"this_property": ["r²SCAN relaxation in a fixed cell for the elastic constants, 9 runs (20 atoms, 60 k-points): from 11 s (1 step) to 26 s (6 steps) on 16 vCPUs (AMD EPYC), summing to 2.9 min."]}}